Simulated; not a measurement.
{"formula": "BaCaMgF6", "space_group": "P-31c", "property": "lattice thermal conductivity", "of": {"temperature_K": 300}, "method": {"name": "harmonic phonons by finite displacements in r²SCAN", "program": "Our DFT code for the forces and phonopy 4.13 for the interpolation, with our own scripts for the force constants and sums", "known_error": "In our tests of r²SCAN, 11 of 136 crystals with a measured structure had an imaginary mode, and in 7 crystals whose lowest mode was at 20i to 73i cm⁻¹, VASP's lay within 9 cm⁻¹ of it."}, "notes": ["The remaining notes are on the crystal's structure and ground state.", "The gap of a halide in r²SCAN is typically 25 to 35% too narrow, by our tests."], "values": {"conductivity_W_per_m_K": null}, "structure": {"cell": {"a": 5.649, "c": 10.852}, "sites": [["Ba", "2b", 0, 0, 0], ["Ca", "2c", "1/3", "2/3", 0.25], ["Mg", "2d", "2/3", "1/3", 0.25], ["F", "12i", 0.0322, 0.3843, 0.6464]], "relaxed_in": "r²SCAN", "starting_structure": "a calculated one from the Alexandria database"}, "ground_state": {"method": "r²SCAN", "program": "our DFT code", "energy_above_hull_meV_per_atom": 76, "magnetic_order": "none"}, "notes_on_the_results": {"notes": ["No conductivity was calculated, since the Boltzmann equation needs every phonon to be real.", "There are imaginary modes at 1 of the 4 wavevectors that were calculated. The lowest calculated mode is 27i cm⁻¹ at M. It has 55% of its kinetic energy on Ba, 32% on F and 11% on Ca, and moves the atoms mostly perpendicular to c. So the crystal would distort at 0 K, unless zero-point motion prevents it. Heat can make such a structure stable, which harmonic phonons can't show."]}, "run_times": {"this_property": ["Our DFT code, r²SCAN single point (18 atoms, 4×4×4 k-mesh): 8 s on 4 vCPUs (AMD EPYC).", "Our DFT code, r²SCAN single point, 47 runs: from 6 s (18 atoms, 4×4×4 k-mesh) to 25 s (36 atoms, 32 k-points) on 16 vCPUs, summing to 11 min.", "Our DFT code, r²SCAN DFPT permittivity and Born charges with their ground state (18 atoms, 48 k-points, further k-points of its own for the field's response): 15 s on 16 vCPUs (AMD EPYC).", "phonopy, phonon spectrum and thermal properties from given force constants (18 atoms): 6 s on 4 vCPUs (AMD EPYC).", "phonopy, phonon density of states from given force constants (18 atoms): 4 s on 4 vCPUs (AMD EPYC).", "Together these used 3.1 vCPU-hours."]}}